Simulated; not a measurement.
{"material": "perovskite SrTiO₃ with 1 Hf for Ti in 4 formula units, as a (001) film clamped to the lattice of SrVO₃", "wanted": "its permittivity, soft modes and gap, as a capacitor's dielectric", "series": ["perovskite SrTiO₃ with 1 M for Ti in 4 formula units, as a (001) film clamped to the lattice of SrVO₃: M changes", "perovskite SrTiO₃ with 1 Hf for Ti in 4 formula units, as a (001) film clamped to the lattice of an electrode: the electrode changes"], "method": "Plane-wave PAW DFT in VASP 6.6.1 (a patched build, r10), at 0 K and without spin, in a neutral periodic cell, Sr₄Ti₃HfO₁₂. It has a cutoff of 600 eV, mostly the GW potentials, a correction for Pulay stress, and 16 k-points, moved a quarter of a step off Γ. The learned potential PET-MAD searched for distortions from 33 shaken starts, and PBEsol relaxed its lowest minimum. Each functional relaxed the atoms and the lattice itself, and went on downhill wherever a vibration at Γ was unstable, alone or with a strain, whose stiffness was taken from the learned potential. So only distortions with this cell's period were tried. The film is a bulk cell with no surfaces, which can stretch and shear out of its plane. Its strain is counted from the stress-free cell's lattice in the same functional, made cubic at its own volume, and is positive in tension. The electrode gives only its lattice, which is relaxed in that functional without spin. The misfit is between the two crystals' lattices, each averaged to its ideal phase's symmetry. Force constants are by central differences: along all 57 directions in PBEsol, and along the soft and polar ones (12 in r²SCAN+rVV10 and 12 in the LDA) in the others, with PBEsol's between the rest. Optical permittivities and Born charges are by perturbation theory, which VASP doesn't have for meta-GGAs. So each permittivity that is labelled r²SCAN+rVV10 has that functional's structure and forces, but PBEsol's optical part and Born charges on that structure. For fields of 1 MV/cm, the atoms are relaxed at fixed strain under the field's forces on their zero-field Born charges, with the symmetry that the field leaves. Gaps are on a finer mesh through Γ. A hybrid's is for the r²SCAN+rVV10 structure, as PBEsol's gap there plus the hybrid's change from it on a coarse mesh. The dielectric-dependent hybrid is PBE0 with its share of exact exchange set to 1 over PBEsol's mean optical permittivity there.", "definitions": "Permittivities are relative and at fixed strain, for one domain with classical ions at 0 K, and have no part from moving walls, hopping defects or carriers. a, b and c are the conventional axes of the ideal perovskite structure, as this cell deforms them. Where it shears them, values along a, b and c are along the three perpendicular directions that lie nearest to them. A mean is a third of the trace. A numerical range is for every force constant being 0.1 eV/Å² stiffer or softer, and a permittivity is given as over a value where a direction that carries a dipole is too flat to resolve. The permittivity between two fields is the change in electric displacement over the change in field, each applied to the relaxed cell. An axis's soft mode is the lowest transverse vibration that gives at least a tenth of the ions' permittivity along it, or else the one that gives most. Where several give about a tenth, a slight change in the forces can change which that is. Even with no strain, a film's plane can split equal vibrations, and so their share. A negative frequency is an imaginary one. A polar distortion is one that allows a polarisation which the ions on their ideal sites wouldn't, and may be only a dopant's off-centring. Shifts are from the nearest ideal sites, less the anions' mean shift. Their polarisation has no part from the electrons, and includes that of the atoms that move around a dopant or vacancy, which isn't ferroelectricity. Space groups hold within 0.012 Å, and coordinations are Hoppe's effective ones. A cell's framework is the bonds of the cations on Ti's sites, up to 1.3 times each one's mean length. The cell counts as its phase while it keeps most of the ideal framework's bonds, gains few others, and keeps roughly its shape, so it may be tilted, distorted, or rebuilt around a dopant.", "known_errors": ["Against measurements, where the first method is judged by marks that were set beforehand. In these checks alone, a cell with any polar distortion counts as having a 1/ε of 0, since none of the measured crystals is ferroelectric.", "1/ε of titanates and KTaO₃ at room temperature, in r²SCAN+rVV10, PBEsol and the LDA: 5 values are off by a mean 46%, 61% and 32%, or with signs −43%, −61% and −12% (mark 20%). That misses. Scored again afterwards, with each polar cell's own permittivity: 5 values are off by a mean 36%, 42% and 32%, or with signs −33%, −41% and −12%.", "1/ε of rutile, titanates and BaZrO₃ under 50 K, in r²SCAN+rVV10, PBEsol and the LDA: 6 values are off by a mean 32%, 49% and 31%, or with signs −27%, −49% and −2.7% (mark 20%). That misses.", "1/ε between undoped oxides or their axes, in r²SCAN+rVV10, PBEsol and the LDA: 20 changes are off by 23%, 24% and 26% of their mean size (mark 50%); the sign is right in 20, 20 and 20 of 20 (mark 80%). That passes. Scored again afterwards, with each polar cell's own permittivity: 20 changes are off by 24%, 26% and 26% of their mean size; the sign is right in 20, 19 and 20 of 20.", "1/ε with doping or alloying, in rutile, perovskites and MgO, where Al in rutile has only a sign, in r²SCAN+rVV10, PBEsol and the LDA: 7 changes are off by 132%, 122% and 136% of their mean size (mark 50%); the sign is right in 8, 5 and 7 of 10 (mark 80%). That misses. Scored again afterwards, with each polar cell's own permittivity: 7 changes are off by 62%, 72% and 63% of their mean size; the sign is right in 8, 6 and 7 of 10.", "Whether a crystal, alloy or strained film is ferroelectric when cold, in r²SCAN+rVV10, PBEsol and the LDA: it's right in 17, 15 and 17 of 19 (mark 80%). That passes.", "Anatase's soft mode under strain, with no measurement on strained rutile, in r²SCAN+rVV10, PBEsol and the LDA: 3 changes are off by 113%, 121% and 62% of their mean size (mark 50%); the sign is right in 3, 3 and 3 of 3 (mark 100%). That misses.", "SrTiO₃'s permittivity between ±1 MV/cm at room temperature, from a fit that is probably extrapolated, and which of two directions in rutile a field lowers more, in r²SCAN+rVV10, PBEsol and the LDA: 1 value is off by 39%, 54% and 17%, or with signs 39%, 54% and 17% (mark 30%); the sign is right in 1, 1 and 1 of 1 (mark 100%). That misses.", "Undoped oxides' soft modes at room temperature, in r²SCAN+rVV10, PBEsol and the LDA: 11 values are off by a mean 17%, 27% and 15%, or with signs −14%, −27% and −9% (mark 15%). That misses.", "Lattice constants from rutile to RuO₂, IrO₂ and SnO₂, in r²SCAN+rVV10, PBEsol and the LDA: 6 changes are off by 10%, 17% and 16% of their mean size (mark 20%); the sign is right in 6, 6 and 6 of 6 (mark 100%). That passes.", "Undoped oxides' lattice constants at room temperature, in r²SCAN+rVV10, PBEsol and the LDA: 12 values are off by a mean 0.2%, 0.3% and 1.2%, or with signs −0.2%, −0.3% and −1.2% (mark 0.5%). That passes.", "Undoped oxides' optical permittivity, which for the first method is PBEsol's on its structure, in r²SCAN+rVV10, PBEsol and the LDA: 7 values are off by a mean 15%, 16% and 15%, or with signs 15%, 16% and 15% (mark 10%). That misses.", "Undoped oxides' gaps, mostly optical ones, in HSE06, the dielectric-dependent hybrid, r²SCAN+rVV10, PBEsol and the LDA: 18 values are off by a mean 8%, 6%, 29%, 42% and 40%, or with signs −2.6%, 3.0%, −29%, −42% and −40% (mark 10%); 11 changes are off by 38%, 20%, 38%, 48% and 43% of their mean size (mark 50%); the sign is right in 10, 11, 10, 9 and 10 of 11 (mark 80%). That passes.", "Undoped SrTiO₃ is slightly ferroelectric here in r²SCAN+rVV10 and PBEsol, but not in the LDA, so a change that undoes this can raise its permittivity. The real crystal isn't polar even when cold, because of its ions' quantum motion, which is left out here.", "A ferroelectric cell's permittivity is that of one frozen domain. So a dopant or strain that makes it more polar can lower it here, and yet raise it at room temperature, by bringing the Curie point nearer. No such permittivity has a check against measurements.", "A finer k-mesh moved a soft mode's force constant by up to 0.1 eV/Å² in rutile, anatase and SrTiO₃, which is about 3% of a permittivity of 100, and 30% of one of 1,000. Equivalent axes can differ by as much. Four cases were repeated whole on finer meshes, which moved their gaps by under 1%.", "In the first 63 repeats in Quantum ESPRESSO, with other potentials, PBEsol's 1/ε differed by a median 3%. Soft crystals differed more: KTaO₃'s permittivity was about 330 here and 2,500 there, and BaO's 109 and 75.", "A doped cell is one arrangement, and not an average over them. So the arrangement, and the cell's shape, can decide the sign of a change, and of a trend with the share.", "The learned potential slightly favours polar forms. Of the first 135 cells that were searched again from another seed, two ended lower, by 1 and 4 meV per formula unit. "], "doubts": ["Some of these results are doubtful; see the notes after them."], "static_permittivity_normal_to_the_film": {"r²SCAN+rVV10": 39.8, "PBEsol": 41.7, "LDA": 39.6}, "static_permittivity_along_a_b_c": {"r²SCAN+rVV10": [57.4, 57.4, 39.8], "PBEsol": [65.6, 65.6, 41.7], "LDA": [54.2, 54.2, 39.6]}, "mean_static_permittivity": {"r²SCAN+rVV10": 51.5, "PBEsol": 57.6, "LDA": 49.4}, "optical_permittivity_along_a_b_c": {"PBEsol on the r²SCAN+rVV10 structure": [5.68, 5.68, 5.29], "PBEsol": [5.67, 5.67, 5.28], "LDA": [5.72, 5.72, 5.37]}, "normal to the film": {"static_permittivity's_numerical_range": {"r²SCAN+rVV10": [39.0, 40.6], "PBEsol": [40.8, 42.7], "LDA": [38.9, 40.4]}, "permittivity_between_fields_of_±1_MV_per_cm": {"r²SCAN+rVV10": 39.7, "PBEsol": 41.6, "LDA": 39.7}, "polarisation_gained_in_each_field_uC_per_cm2": {"r²SCAN+rVV10": [3.3, 3.56], "PBEsol": [3.44, 3.75], "LDA": [3.29, 3.56]}, "energy_stored_in_each_field_J_per_cm3": {"r²SCAN+rVV10": [1.67, 1.74], "PBEsol": [1.69, 1.89], "LDA": [1.61, 1.79]}}, "soft_mode_along_a_b_c_per_cm": {"r²SCAN+rVV10": [142, 142, 137], "PBEsol": [134, 134, 128], "LDA": [141, 141, 135]}, "its_share_of_the_ions'_permittivity": {"r²SCAN+rVV10": [0.14, 0.14, 0.21], "PBEsol": [0.18, 0.18, 0.31], "LDA": [0.12, 0.12, 0.21]}, "the_cell's_lowest_and_highest_optical_vibration_per_cm": {"PBEsol": [95, 859]}, "gap_eV": {"r²SCAN+rVV10": 2.63, "PBEsol": 2.25, "LDA": 2.2, "HSE06": 3.79, "dielectric-dependent hybrid": 3.88}, "dielectric-dependent_hybrid's_share_of_exact_exchange": 0.18, "space_group": {"r²SCAN+rVV10": "P4, with a polar distortion", "PBEsol": "P4, with a polar distortion", "LDA": "P4, with a polar distortion"}, "a_b_c_A": {"r²SCAN+rVV10": [3.818, 3.818, 4.081], "PBEsol": [3.811, 3.811, 4.081], "LDA": [3.776, 3.776, 4.039]}, "angles_deg": {"r²SCAN+rVV10": [90.0, 90.0, 90.0], "PBEsol": [90.0, 90.0, 90.0], "LDA": [90.0, 90.0, 90.0]}, "volume_per_formula_unit_A3": {"r²SCAN+rVV10": 59.49, "PBEsol": 59.26, "LDA": 57.6}, "mean_polar_shift_of_Ti_along_a_b_c_A": {"r²SCAN+rVV10": [0.0, 0.0, 0.119], "PBEsol": [0.0, 0.0, 0.125], "LDA": [0.0, 0.0, 0.11]}, "polarisation_of_the_ions'_shifts_by_formal_charges_uC_per_cm2": {"r²SCAN+rVV10": 13.6, "PBEsol": 14.4, "LDA": 12.7}, "mean_angle_at_the_anions_that_join_octahedra_deg": {"r²SCAN+rVV10": 166.4, "PBEsol": 165.4, "LDA": 165.0}, "as_a_film": {"normal_along_a_b_c": [0.0, 0.0, 1.0], "electrode's_a_A": {"r²SCAN+rVV10": [3.818], "PBEsol": [3.811], "LDA": [3.776]}, "strain_of_a_that_sets_the_plane_percent": {"r²SCAN+rVV10": [-3.23], "PBEsol": [-3.33], "LDA": [-3.25]}, "mean_stress_in_the_plane_GPa": {"r²SCAN+rVV10": -9.3, "PBEsol": -8.8, "LDA": -9.4}, "energy_over_the_stress-free_cell_meV_per_formula_unit": {"r²SCAN+rVV10": 92.7, "PBEsol": 87.8, "LDA": 88.4}}, "what_explains_them_in_r²SCAN+rVV10": {"by_element": {"Sr": {"mean_bond_A": 2.681, "shortest_bond_A": 2.521, "coordination": 10.2, "largest_shift_A": 0.12, "mean_PBEsol_born_charge_along_a_b_c_e": [2.47, 2.47, 2.68]}, "Hf": {"mean_bond_A": 2.043, "shortest_bond_A": 2.024, "coordination": 5.9, "largest_shift_A": 0.04, "mean_PBEsol_born_charge_along_a_b_c_e": [6.4, 6.4, 6.1]}, "Ti": {"mean_bond_A": 1.924, "shortest_bond_A": 1.845, "coordination": 5.6, "largest_shift_A": 0.17, "mean_PBEsol_born_charge_along_a_b_c_e": [6.94, 6.94, 5.56]}, "O": {"largest_shift_A": 0.45, "mean_PBEsol_born_charge_along_a_b_c_e": [-3.09, -3.09, -2.79]}}, "framework's_bonds": {"ideal": 24, "lost": 0, "new": 0}, "valence_edge": {"over_the_mean_potential_at_the_oxygen_cores_eV": 121.98, "elements'_shares": {"O": 0.96}}, "conduction_edge": {"over_the_mean_potential_at_the_oxygen_cores_eV": 124.62, "elements'_shares": {"Ti": 0.96}}}, "changes": {"from": "perovskite SrTiO₃ with 1 Hf for Ti in 4 formula units, as a (001) film at 0% biaxial strain", "1000 over the static permittivity normal to the film": {"r²SCAN+rVV10": 5.7, "PBEsol": 4.6, "LDA": 9.4, "methods_agree_on_the_sign": "yes"}, "1000 over the mean static permittivity": {"r²SCAN+rVV10": 7.6, "PBEsol": 3.9, "LDA": 11.6, "methods_agree_on_the_sign": "yes"}, "the permittivity between fields of ±1 MV/cm normal to the film": {"r²SCAN+rVV10": -17.5, "PBEsol": -12.6, "LDA": -151.3, "methods_agree_on_the_sign": "yes"}, "the gap, in eV": {"r²SCAN+rVV10": -0.02, "PBEsol": -0.1, "LDA": 0.01, "HSE06": 0.0, "dielectric-dependent hybrid": -0.02, "methods_agree_on_the_sign": "too close to tell"}}, "r²SCAN+rVV10_structure": {"cell_A": [[3.818, 3.818, 0.0], [3.818, -3.818, 0.0], [0.0, 0.0, -8.161]], "fractional_positions": {"Sr": "0.0000 0.0000 0.4889; 0.0000 0.0000 0.0052; 0.5000 0.5000 0.4889; 0.5000 0.5000 0.0052", "Hf": "0.0000 0.5000 0.7491", "Ti": "0.0000 0.5000 0.2489; 0.5000 0.0000 0.7326; 0.5000 0.0000 0.2361", "O": "0.0000 0.5000 0.4954; 0.0000 0.5000 0.0087; 0.1999 0.1831 0.7536; 0.5000 0.0000 0.5036; 0.2778 0.2778 0.2532; 0.5000 0.0000 0.0101; 0.3169 0.6999 0.7536; 0.2222 0.7778 0.2532; 0.6831 0.3001 0.7536; 0.8001 0.8169 0.7536; 0.7778 0.2222 0.2532; 0.7222 0.7222 0.2532"}}, "notes_on_the_results": {"doubts": ["The dopants have one of several orientations to the film, the same at every strain. In the stress-free cell, PBEsol's permittivity is 52.7 normal to this plane, and 52.7 to 120 over the planes that are equivalent without dopants or distortions.", "In r²SCAN+rVV10, PBEsol and the LDA the cell is polar, so its permittivity may be a frozen ferroelectric's, and far from that at room temperature."]}, "run_times": ["a search with the learned potential PET-MAD, 3 runs (20 atoms): 39 to 65 s each on 16 vCPUs (AMD EPYC, Intel Xeon).", "PBEsol relaxation in VASP, 6 runs (20 atoms): 225 to 688 s each on 16 vCPUs (AMD EPYC, Intel Xeon).", "PBEsol forces on displaced atoms in VASP, 9 runs (20 atoms): 642 to 1,238 s each on 16 vCPUs (AMD EPYC, Intel Xeon).", "r²SCAN+rVV10 relaxation in VASP, 4 runs (20 atoms): 624 to 1,791 s each on 16 vCPUs (AMD EPYC, Intel Xeon).", "PBEsol permittivity and Born charges by perturbation theory in VASP, 3 runs (20 atoms): 466 to 745 s each on 16 vCPUs (AMD EPYC, Intel Xeon).", "r²SCAN+rVV10 forces on displaced atoms in VASP, 11 runs (20 atoms): 606 to 1,258 s each on 16 vCPUs (AMD EPYC).", "r²SCAN+rVV10 relaxation under constant forces in VASP, 2 runs (20 atoms): 627 to 1,099 s each on 16 vCPUs (AMD EPYC).", "r²SCAN+rVV10 levels on a fine mesh in VASP (20 atoms): 477 s on 16 vCPUs (AMD EPYC).", "PBEsol relaxation under constant forces in VASP, 2 runs (20 atoms): 174 to 195 s each on 16 vCPUs (AMD EPYC).", "PBEsol levels on a fine mesh in VASP, 3 runs (20 atoms): 211 to 279 s each on 16 vCPUs (AMD EPYC).", "LDA relaxation in VASP, 3 runs (20 atoms): 380 to 1,064 s each on 16 vCPUs (AMD EPYC).", "LDA forces on displaced atoms in VASP, 4 runs (20 atoms): 442 to 592 s each on 16 vCPUs (AMD EPYC, Intel Xeon).", "LDA permittivity and Born charges by perturbation theory in VASP (20 atoms): 724 s on 16 vCPUs (AMD EPYC).", "LDA relaxation under constant forces in VASP, 2 runs (20 atoms): 168 to 219 s each on 16 vCPUs (AMD EPYC).", "LDA levels on a fine mesh in VASP (20 atoms): 115 s on 16 vCPUs (Intel Xeon).", "HSE06 single point in VASP, 2 runs (20 atoms): 544 to 637 s each on 32 vCPUs (AMD EPYC).", "dielectric-dependent hybrid single point in VASP (20 atoms): 460 s on 32 vCPUs (AMD EPYC)."]}